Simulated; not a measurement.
{"material": "amorphous Sc₀.₆Ge₀.₄O₁.₂₄N₀.₃₁ on 4H-SiC", "family": "amorphous insulators on GaN and silicon carbide", "design": {"channel": "4H-SiC", "host": "Sc", "guest": "Ge", "share": 0.4, "nitrogen": 0.2}, "what": "one cell of amorphous Sc₀.₆Ge₀.₄O₁.₂₄N₀.₃₁", "formula": "Sc27Ge18N15O54", "method": "Quenched from the melt with the learned potential PET-MAD, which also gave the vibrations, and relaxed with its cell in r²SCAN (our DFT code). The gap with vibrations is from one snapshot, so its difference from the gap at rest is noisy. A gap is at Γ. It passes over one filled level for every 20 anions, and up to as many empty ones that are spread over fewer than ten atoms. The optical permittivity is from r²SCAN in VASP.", "check_against_measurements": {"summary": "Barriers for holes were compared with 18 photoemission values from three groups, mostly of simple oxides on GaN. A change of insulator within one group's values was 0.63 eV off, against 1.03 eV for predicting no change, but among the metal oxides alone it was hardly better than predicting no change. Barriers for electrons failed the same check (1.6 eV off, no better than no change), and oxynitrides, the interface's own dipole and the other properties are unchecked.", "properties": {"barrier for holes": {"bar": "missed, with an error in a change of 0.63 eV, where 0.5 was allowed and predicting no change gives 1.03", "least_change_taken_as_resolved": "0.65 eV"}}, "failed": {"barrier for electrons": "an error in a change of 1.63 eV, against a bar of 0.50 and 1.60 for predicting no change"}}, "known_limit": "Against 12 measured cases on GaN and SiC, ten of this method's conduction edges were within about 0.8 eV, as often high as low. MgO's was about 3 eV too low, and that of an oxide of Al and Ti 1.5 eV too high. So a change in the barrier for electrons between insulators was no better than predicting none.", "caveats": ["By our own rule, a cell is partly crystallised if its cations' strongest Bragg peak is over half a perfect crystal's. Glassy ones have 0.15 to 0.4 of it, and some lie between.", "The hybrid's gaps of these glasses can miss those of real films by about 2 eV either way. Silica's is 9.9 eV against a measured 8.9 (Afanas'ev and Stesmans, 2000), and MgO's barriers on GaN are 2.3 eV for holes and 0.1 for electrons, against a measured 1.2 and 2.8 (Supardan and colleagues, 2019)."], "quench_ps": 15.0, "partly_crystallised": false, "density_g_cm3": 4.052, "optical_permittivity_zz": 4.127, "gap_ev": {"r2scan": 3.345, "hse06": 4.311, "dielectric_dependent_pbe0": 4.989, "dielectric_dependent_pbe0_with_vibrations": 4.845}, "cations": {"Ge": {"anions_around": 4.111, "median_bond_angstrom": 1.803}, "Sc": {"anions_around": 5.963, "median_bond_angstrom": 2.139}}, "largest_force_left_ev_angstrom": 0.241, "structure_from_learned_potential": {"lattice_angstrom": [[11.448, 0.0, 0.0], [0.0, 11.448, 0.0], [0.0, 0.0, 11.448]], "sites_fractional": [["Ge", 0.0107, 0.0479, 0.6695], ["O", 0.8034, 0.7556, 0.9163], ["O", 0.1303, 0.6892, 0.0776], ["O", 0.598, 0.9432, 0.7289], ["O", 0.0997, 0.1006, 0.1304], ["O", 0.4109, 0.8462, 0.2689], ["Ge", 0.7355, 0.0246, 0.0983], ["Ge", 0.4123, 0.3672, 0.6585], ["O", 0.1113, 0.571, 0.4762], ["Sc", 0.8444, 0.2653, 0.0012], ["N", 0.3072, 0.2137, 0.9528], ["O", 0.7798, 0.2852, 0.3552], ["Sc", 0.1036, 0.0246, 0.9622], ["Sc", 0.9458, 0.8109, 0.5829], ["O", 0.3207, 0.2512, 0.7119], ["O", 0.8447, 0.4031, 0.6483], ["O", 0.372, 0.7861, 0.7076], ["Sc", 0.2031, 0.609, 0.6157], ["O", 0.9778, 0.3391, 0.8622], ["O", 0.1778, 0.7088, 0.2899], ["Sc", 0.7553, 0.7153, 0.1183], ["Ge", 0.9657, 0.1453, 0.2118], ["N", 0.9443, 0.1832, 0.6405], ["O", 0.1016, 0.4803, 0.7035], ["Ge", 0.6937, 0.4541, 0.0855], ["Sc", 0.5922, 0.5196, 0.8371], ["O", 0.5202, 0.1562, 0.3536], ["N", 0.8199, 0.1459, 0.1476], ["O", 0.8717, 0.6579, 0.6809], ["O", 0.7126, 0.5037, 0.2423], ["O", 0.7995, 0.0186, 0.4588], ["O", 0.9394, 0.0805, 0.9476], ["O", 0.3352, 0.6679, 0.4945], ["O", 0.4607, 0.029, 0.5431], ["Sc", 0.6622, 0.9572, 0.5433], ["Sc", 0.5308, 0.7638, 0.3655], ["O", 0.0165, 0.8646, 0.9488], ["N", 0.5413, 0.3739, 0.7487], ["O", 0.414, 0.4821, 0.9763], ["Ge", 0.5743, 0.517, 0.3169], ["Ge", 0.4618, 0.5916, 0.0854], ["O", 0.2639, 0.4229, 0.3554], ["Sc", 0.0183, 0.5435, 0.0957], ["O", 0.6807, 0.7354, 0.2753], ["N", 0.4524, 0.5934, 0.2487], ["N", 0.9956, 0.1015, 0.3575], ["Sc", 0.7906, 0.8661, 0.3464], ["Ge", 0.51, 0.1756, 0.5099], ["O", 0.7163, 0.004, 0.9435], ["O", 0.2407, 0.9169, 0.0302], ["Ge", 0.4498, 0.9198, 0.6622], ["Sc", 0.7356, 0.6287, 0.5626], ["Sc", 0.4633, 0.1968, 0.0536], ["Sc", 0.464, 0.6566, 0.6112], ["O", 0.8981, 0.9366, 0.7079], ["Ge", 0.8933, 0.2923, 0.7389], ["N", 0.0902, 0.9658, 0.5594], ["O", 0.9813, 0.3491, 0.444], ["Sc", 0.66, 0.2357, 0.2453], ["Sc", 0.2594, 0.8041, 0.1702], ["Ge", 0.2215, 0.0847, 0.2278], ["O", 0.2292, 0.2018, 0.3235], ["Sc", 0.3499, 0.8355, 0.9186], ["O", 0.357, 0.5132, 0.6648], ["O", 0.8526, 0.4361, 0.0789], ["O", 0.5938, 0.0739, 0.1421], ["O", 0.0408, 0.4961, 0.2616], ["N", 0.6178, 0.5884, 0.0339], ["O", 0.9056, 0.6599, 0.1783], ["N", 0.5196, 0.1384, 0.873], ["N", 0.9957, 0.6001, 0.8993], ["O", 0.5488, 0.3677, 0.3041], ["N", 0.3469, 0.9904, 0.7726], ["O", 0.3738, 0.7135, 0.05], ["O", 0.2031, 0.7583, 0.8431], ["O", 0.1001, 0.7463, 0.6407], ["Sc", 0.6287, 0.2286, 0.7541], ["N", 0.9675, 0.8302, 0.3939], ["Sc", 0.112, 0.3411, 0.3315], ["Sc", 0.49, 0.9991, 0.2695], ["Sc", 0.8698, 0.9273, 0.8813], ["O", 0.9908, 0.2956, 0.203], ["O", 0.5137, 0.8804, 0.9586], ["Sc", 0.8727, 0.4288, 0.3057], ["Sc", 0.8689, 0.1822, 0.4687], ["O", 0.8675, 0.5641, 0.4412], ["O", 0.1125, 0.0212, 0.784], ["O", 0.3634, 0.0824, 0.1711], ["O", 0.7624, 0.7958, 0.5206], ["O", 0.7804, 0.2426, 0.8347], ["O", 0.186, 0.9516, 0.299], ["O", 0.615, 0.9272, 0.369], ["Ge", 0.8506, 0.6321, 0.8345], ["Ge", 0.0775, 0.4623, 0.8547], ["O", 0.5238, 0.8199, 0.5498], ["N", 0.4299, 0.3079, 0.5116], ["Sc", 0.197, 0.8809, 0.6994], ["N", 0.6498, 0.304, 0.069], ["Ge", 0.3607, 0.1473, 0.8179], ["O", 0.788, 0.8946, 0.1537], ["Ge", 0.5723, 0.9898, 0.8776], ["Ge", 0.0572, 0.9611, 0.4021], ["Sc", 0.3819, 0.3061, 0.3264], ["Ge", 0.2968, 0.3703, 0.002], ["N", 0.1588, 0.4449, 0.9881], ["O", 0.7632, 0.5103, 0.858], ["O", 0.3651, 0.3263, 0.1388], ["O", 0.6452, 0.1577, 0.5861], ["Ge", 0.0885, 0.7294, 0.9384], ["Sc", 0.0151, 0.6629, 0.3374], ["O", 0.5844, 0.5909, 0.4547], ["Sc", 0.9748, 0.4809, 0.5587], ["Sc", 0.2812, 0.5924, 0.355], ["O", 0.6129, 0.6225, 0.697]]}, "structure_after_r2scan": {"lattice_angstrom": [[11.774, 0.004, -0.088], [0.004, 11.342, -0.441], [-0.088, -0.441, 11.049]], "sites_fractional": [["Ge", 0.9998, 0.0838, 0.6691], ["O", 0.8358, 0.7788, 0.9215], ["O", 0.1254, 0.749, 0.057], ["O", 0.5887, 0.938, 0.718], ["O", 0.1293, 0.0863, 0.1404], ["O", 0.4195, 0.8484, 0.259], ["Ge", 0.7167, 0.03, 0.0981], ["Ge", 0.426, 0.3774, 0.6853], ["O", 0.1044, 0.5814, 0.4771], ["Sc", 0.8718, 0.2715, 0.0122], ["N", 0.2855, 0.1853, 0.9643], ["O", 0.7776, 0.2946, 0.3682], ["Sc", 0.1572, 0.0401, 0.9662], ["Sc", 0.9391, 0.8283, 0.585], ["O", 0.3298, 0.2772, 0.7489], ["O", 0.852, 0.4427, 0.6555], ["O", 0.4128, 0.7806, 0.7207], ["Sc", 0.2056, 0.6247, 0.6335], ["O", 0.9791, 0.3542, 0.8578], ["O", 0.1703, 0.6735, 0.25], ["Sc", 0.7664, 0.7098, 0.0996], ["Ge", 0.962, 0.1144, 0.1671], ["N", 0.9385, 0.2148, 0.6239], ["O", 0.1117, 0.477, 0.6907], ["Ge", 0.6684, 0.4347, 0.0767], ["Sc", 0.6144, 0.5478, 0.8302], ["O", 0.5834, 0.1548, 0.3846], ["N", 0.8033, 0.1526, 0.149], ["O", 0.8745, 0.6822, 0.6773], ["O", 0.675, 0.4506, 0.2468], ["O", 0.8003, 0.0224, 0.4703], ["O", 0.9652, 0.071, 0.0004], ["O", 0.3197, 0.6672, 0.5075], ["O", 0.4762, 0.0292, 0.5251], ["Sc", 0.6672, 0.9579, 0.5459], ["Sc", 0.5433, 0.7537, 0.3399], ["O", 0.0627, 0.8824, 0.8671], ["N", 0.5542, 0.3885, 0.7772], ["O", 0.4001, 0.4093, 0.0307], ["Ge", 0.5404, 0.4856, 0.3157], ["Ge", 0.4453, 0.5597, 0.0851], ["O", 0.2536, 0.4187, 0.3933], ["Sc", 0.0615, 0.5892, 0.0993], ["O", 0.6967, 0.7198, 0.2606], ["N", 0.4389, 0.5845, 0.2526], ["N", 0.9672, 0.0604, 0.3148], ["Sc", 0.7971, 0.8734, 0.3364], ["Ge", 0.5377, 0.181, 0.5372], ["O", 0.7152, 0.0109, 0.9326], ["O", 0.273, 0.9125, 0.0129], ["Ge", 0.4476, 0.9133, 0.6427], ["Sc", 0.7445, 0.6286, 0.5511], ["Sc", 0.4628, 0.2097, 0.0674], ["Sc", 0.4702, 0.6491, 0.6], ["O", 0.896, 0.9723, 0.716], ["Ge", 0.8795, 0.3188, 0.734], ["N", 0.0718, 0.9878, 0.5554], ["O", 0.9851, 0.34, 0.4124], ["Sc", 0.6585, 0.244, 0.2543], ["Sc", 0.2673, 0.8012, 0.1638], ["Ge", 0.2233, 0.0814, 0.2629], ["O", 0.1954, 0.1932, 0.3737], ["Sc", 0.3693, 0.8016, 0.9034], ["O", 0.3725, 0.5232, 0.6797], ["O", 0.8216, 0.426, 0.0902], ["O", 0.577, 0.0749, 0.1481], ["O", 0.0311, 0.4877, 0.2411], ["N", 0.5953, 0.5682, 0.0328], ["O", 0.9147, 0.6658, 0.1647], ["N", 0.499, 0.1223, 0.8892], ["N", 0.0115, 0.6117, 0.8881], ["O", 0.4939, 0.3368, 0.2756], ["N", 0.3332, 0.9942, 0.7346], ["O", 0.3665, 0.6809, 0.0371], ["O", 0.2292, 0.7112, 0.8174], ["O", 0.0969, 0.7683, 0.6384], ["Sc", 0.6246, 0.2429, 0.8306], ["N", 0.9656, 0.8218, 0.3951], ["Sc", 0.1153, 0.3392, 0.2895], ["Sc", 0.4967, 0.0061, 0.3023], ["Sc", 0.8905, 0.9405, 0.8893], ["O", 0.9886, 0.2711, 0.1594], ["O", 0.5264, 0.8624, 0.9481], ["Sc", 0.8689, 0.422, 0.2886], ["Sc", 0.8794, 0.1789, 0.4418], ["O", 0.8738, 0.5564, 0.4283], ["O", 0.1055, 0.08, 0.7861], ["O", 0.3678, 0.1145, 0.2404], ["O", 0.7625, 0.7983, 0.5165], ["O", 0.7938, 0.255, 0.8414], ["O", 0.1908, 0.9376, 0.3103], ["O", 0.6266, 0.9158, 0.3615], ["Ge", 0.8709, 0.6479, 0.8296], ["Ge", 0.0833, 0.4666, 0.8451], ["O", 0.5116, 0.8108, 0.5239], ["N", 0.4454, 0.305, 0.5332], ["Sc", 0.1686, 0.9196, 0.6977], ["N", 0.6224, 0.2862, 0.0384], ["Ge", 0.3546, 0.1426, 0.8161], ["O", 0.7734, 0.8979, 0.1443], ["Ge", 0.572, 0.98, 0.8741], ["Ge", 0.0508, 0.9533, 0.3915], ["Sc", 0.3521, 0.2853, 0.3689], ["Ge", 0.2566, 0.343, 0.0204], ["N", 0.1634, 0.4596, 0.9819], ["O", 0.775, 0.5495, 0.8821], ["O", 0.2483, 0.3188, 0.1747], ["O", 0.6415, 0.1596, 0.6465], ["Ge", 0.1075, 0.7407, 0.9011], ["Sc", 0.0076, 0.6514, 0.3444], ["O", 0.5793, 0.5749, 0.4488], ["Sc", 0.9897, 0.4675, 0.5442], ["Sc", 0.2667, 0.5834, 0.3605], ["O", 0.6268, 0.6323, 0.6827]]}, "run_times": ["r²SCAN and HSE06 on the channel's crystal in our DFT code (8 atoms): 8 s on 16 vCPUs (Intel Xeon).", "melt, quench and vibrations of the glass with PET-MAD, 6 runs (114 atoms): 2,421 to 2,830 s each on 4 vCPUs (AMD EPYC).", "r²SCAN relaxation of the glass in our DFT code, 6 runs (114 atoms): 245 to 804 s each on 16 vCPUs (AMD EPYC, Intel Xeon).", "levels of the glass in our DFT code, once with HSE06 and twice with dielectric-dependent PBE0, 6 runs (114 atoms): 308 to 1,534 s each on 16 vCPUs (AMD EPYC, Intel Xeon).", "melt and quench of the insulator on the channel with PET-MAD, 10 runs (286 atoms): 560 to 1,545 s each on 16 vCPUs (AMD EPYC, Intel Xeon).", "r²SCAN relaxation of the stack in our DFT code, 10 runs (382 atoms): 212 to 466 s each on 16 vCPUs (AMD EPYC, Intel Xeon)."]}